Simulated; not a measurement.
{"property": "capture of carriers at a defect's level", "host": "hafnon, HfSiO₄", "formula": "HfSiO4", "space_group": "I4_1/amd", "defect": "a vacancy of O", "symbol": "v_O", "level": "(+1/0)", "series": ["Capture at the levels of v_O in hafnon, HfSiO₄", "Capture at the (+1/0) level of v_O in hafnon, HfSiO₄, alone and with a neighbouring defect", "Capture at the (+1/0) level of defects on a site of O in hafnon, HfSiO₄", "Capture at the (+1/0) level of a vacancy on an anion's site, in several hosts"], "method": "Every value is calculated by DFT, and not measured, in our plane-wave PAW DFT code. Each is under its method's name: the screened hybrid HSE06; DD-r²SCAN, which is r²SCAN with a share of 1/ε∞ = 0.269 of unscreened exact exchange; the middle-range hybrid HISS; or plain r²SCAN, whose gap is too narrow. The cell has 180 sites, on r²SCAN's lattice, with one mean-value k-point and smooth cutoffs centred on 510 eV (HSE06 and HISS) and 540 eV (DD-r²SCAN and r²SCAN). Each charge's start came from a search of many sites, shapes and spins in r²SCAN and HSE06, on an earlier build. HSE06 relaxed those starts. To find two states that a downhill path joins, one charge's structure is then given the other charge and relaxed. Each method relaxed both states at those spins, and followed each along the line through the minima, with closed shells kept unpolarised. Lower electronic states were searched for at both minima's structures, and not at the other points. The points take a looser SCF tolerance than the default, which moved a test's energy by under 0.2 meV. Where the carrier leaves its orbital on the defect, the difference of the two curves is extended as a straight line. Levels have Kumagai and Oba's correction (Phys. Rev. B 89, 195205), and count from that method's own band edges. The ions beyond the cell are added, as a second vibration that a point charge displaces, to the relaxation energies, Huang–Rhys factors, light, barriers and cross-sections. Cross-sections follow Alkauskas, Yan and Van de Walle (Phys. Rev. B 90, 075202), on each method's anharmonic curves. All take HSE06's electron–phonon coupling with the bands within 26 meV of the edge, uncorrected for the cell's charge, and a point charge's Sommerfeld factor at HSE06's harmonic mean mass. That analysis is by our own code. There is no spin–orbit coupling, dispersion term, vibrational entropy or narrowing of the gap by vibrations.", "lab_check": {"result": "This kind missed most of the marks that were set before it was compared with measurements. Only its levels passed. The figures are HSE06's, mostly for Si, Ge and GaN, and no gate oxide or silicon nitride was checked.", "levels": "Passed in HSE06 and DD-r²SCAN, and missed in the other two. 55 of 57 were found, and missed by 0.13 eV on average (10% of the gap), and by up to 0.67. DD-r²SCAN's missed by 0.13, HISS's by 0.18 and r²SCAN's by 0.28. Differences within a host missed by 0.14 eV, which is 90% of their mean size, though those over 0.2 eV had the right sign in 93% of pairs. The only three in oxides (Ga₂O₃ and ZnO) were all about 0.4 eV too shallow (34 to 71% of their depth). HSE06's gaps of GaN and AlN are 8% too narrow, and the other hybrids' 5 to 16% too wide. Oxides' gaps may be further off.", "relaxation_energies": "Missed. 20 were too large by 0.17 eV on average (53% of the measured mean), as an offset and not a factor, and the other hybrids' were larger still. In GaN about 0.07 eV of that comes from how the measured ones are defined. Changes within a host were good to 28%, and those over 0.1 eV had the right sign in 96% of pairs. Ten phonon energies were 37% too low, largely as they leave out the ions beyond the cell.", "light": "Missed. All 16 energies were too low, by 0.45 eV on average (17%; DD-r²SCAN's missed by 12% and HISS's by 11%) and by up to 1.3 in ZnO, though changes over 0.2 eV within a host all had the right sign. Ten widths in GaN were within 11% on average, but their order was unreliable.", "cross_sections": "Missed badly. 30 of 44 got a value. The 16 that release under three times their relaxation energy were off by a median factor of 10, and by up to 10⁵. The other 14 were off by a median factor of about 6,000, and by up to 10¹⁰ or more, nearly all too low, as were all 7 at attractive centres.", "barriers": "Missed. The cross-sections' own had a value for only 11, which missed by 0.02 eV on average, or as much as their size. Of the 16 classical barriers on the curves, 8 were under 0.1 eV, and the rest were 0.12 to 2.3 eV. So a high barrier or a small cross-section here doesn't show that the real capture is slow."}, "known_error": "A random sample, of 69 levels of 25 defects, was repeated in HSE06 in a cell about twice as large, at one k-point. In gaps over 2 eV the levels moved by 0.3% of the gap on average, the relaxation energies by 1.5% of their mean and the barriers by 5% of theirs. In narrower gaps those were 1.3%, 7% and 27%, the last mostly in a few cases. Cross-sections typically moved under twofold, but at worst by over 10⁵ (in Ge). By the later, fuller set of those repeats, about one in nine distances between the minima, and one in seven Huang–Rhys factors, moved by 10% or more. Searching 26 crossings in all coordinates changed their barriers by about 20% of their mean, and lowered 5 by over 0.1 eV. In a small cell, VASP's HSE06 repeated 172 sums of the two relaxation energies to 0.3% of their mean in the wider gaps, and to 0.5% in the narrower. In one more it ended in another electronic state, and was 55% higher. A barrier that rests on an extended curve is rough. Searching 61 defects again, with three times the random moves, found a lower state at 7 of their 183 stable charges (4%).", "definitions": "Q is the mass-weighted distance along the straight line from the higher charge's minimum (x = 0) to the lower's (x = 1). A charge's relaxation energy is its energy at the other's structure above its own minimum. Its phonon energy is from the cell's curvature along Q about that minimum, and its Huang–Rhys factor counts the phonons in its relaxation. A barrier on the curves is the least classical energy at which the two states meet, with the carrier at its band's edge. Tunnelling or a crossing off the line can make a real activation energy far lower, and a repulsive centre's field adds to it. Marcus's is (released − λ)²/4λ, for the mean relaxation energy λ, where the two are within twofold. A capture is inverted if it releases more than the final charge's relaxation energy. Light's energies are vertical ones, between the level and that band's edge. They're given where they lie in the gap and both charges keep the carrier on the defect, and don't show that it glows. A width is at half height, for a Gaussian. It takes one vibration along the line for all those in the cell, and so is narrower than they would give wherever soft and stiff ones both take part. A cross-section is for direct capture by many phonons alone, into one final structure, and is the coefficient over √(3kT/m), with the density-of-states mass. It leaves out capture through excited or hydrogen-like states, other vibrations, Auger capture and light, so a real one can be far larger. The carrier is taken to be in its band, though many oxides trap holes by themselves. A host's atom between the sites, with an empty site beside it, has sometimes just swung aside by about 1 Å, with its bonds whole. A small v is a vacancy.", "band_gap_eV": {"HSE06": 7.24, "DD-r²SCAN": 8.59, "HISS": 8.21, "r²SCAN": 5.99}, "level_above_valence_band_eV": {"HSE06": 3.05, "DD-r²SCAN": 3.94, "HISS": 3.8, "r²SCAN": 2.27}, "distance_between_the_minima_u½Å": {"HSE06": 3.27, "DD-r²SCAN": 3.28, "HISS": 3.32, "r²SCAN": 3.19}, "longest_move_of_an_atom_Å": {"HSE06": 0.25, "DD-r²SCAN": 0.25, "HISS": 0.25, "r²SCAN": 0.25}, "part_of_each_relaxation_energy_from_ions_beyond_the_cell_eV": 0.31, "states": [{"charge": 1, "net_spin_μB": 1, "structure_in_HSE06": "A 3-fold site of O is empty.", "relaxation_energy_eV": {"HSE06": 1.45, "DD-r²SCAN": 1.51, "HISS": 1.56, "r²SCAN": 1.37}, "phonon_energy_meV": {"HSE06": 29, "DD-r²SCAN": 30, "HISS": 30, "r²SCAN": 29}, "Huang_Rhys_factor": {"HSE06": 42.0, "DD-r²SCAN": 43.0, "HISS": 45.0, "r²SCAN": 40.0}}, {"charge": 0, "net_spin_μB": 0, "structure_in_HSE06": "A 3-fold site of O is empty.", "relaxation_energy_eV": {"HSE06": 1.47, "DD-r²SCAN": 1.51, "HISS": 1.55, "r²SCAN": 1.39}, "phonon_energy_meV": {"HSE06": 31, "DD-r²SCAN": 32, "HISS": 32, "r²SCAN": 31}, "Huang_Rhys_factor": {"HSE06": 40.0, "DD-r²SCAN": 41.0, "HISS": 42.0, "r²SCAN": 38.0}}], "electron_capture": {"reaction": "v_O(+1) + e⁻ → v_O(0)", "centre": "attractive", "energy_released_eV": {"HSE06": 4.19, "DD-r²SCAN": 4.65, "HISS": 4.41, "r²SCAN": 3.73}, "Marcus's_barrier_eV": {"HSE06": 1.28, "DD-r²SCAN": 1.64, "HISS": 1.31, "r²SCAN": 0.99}, "emitted_light_eV": {"HSE06": 2.72, "DD-r²SCAN": 3.14, "HISS": 2.86, "r²SCAN": 2.33}, "its_width_at_0_K_eV": {"HSE06": 0.58, "DD-r²SCAN": 0.59, "HISS": 0.6, "r²SCAN": 0.57}, "absorbed_light_that_frees_the_carrier_eV": {"HSE06": 5.65, "DD-r²SCAN": 6.16, "HISS": 5.97, "r²SCAN": 5.1}, "doubts_on_the_cross_section": "An attractive centre often captures much faster through its hydrogen-like states.", "direct_multiphonon_cross_section_at_300_K_cm²": {"HSE06": "under 1e-24", "DD-r²SCAN": "under 1e-24", "HISS": "under 1e-24", "r²SCAN": 1.8e-23}, "in_HSE06": {"coupling_eV_per_u½Å": 0.0093, "coupling_taken_at": "v_O(0)", "Sommerfeld_factor_at_300_K": 23.0}}, "hole_capture": {"reaction": "v_O(0) + h⁺ → v_O(+1)", "centre": "neutral", "energy_released_eV": {"HSE06": 3.05, "DD-r²SCAN": 3.94, "HISS": 3.8, "r²SCAN": 2.27}, "Marcus's_barrier_eV": {"HSE06": 0.43, "DD-r²SCAN": 0.98, "HISS": 0.81, "r²SCAN": 0.14}, "emitted_light_eV": {"HSE06": 1.6, "DD-r²SCAN": 2.42, "HISS": 2.24, "r²SCAN": 0.9}, "its_width_at_0_K_eV": {"HSE06": 0.59, "DD-r²SCAN": 0.6, "HISS": 0.61, "r²SCAN": 0.57}, "absorbed_light_that_frees_the_carrier_eV": {"HSE06": 4.52, "DD-r²SCAN": 5.44, "HISS": 5.35, "r²SCAN": 3.66}, "doubts_on_the_cross_section": "The coupling along the line is very weak, as it is where symmetry forbids it, so other vibrations, or a band just past the edge, may carry the capture.", "direct_multiphonon_cross_section_at_300_K_cm²": {"HSE06": 8.9e-24, "DD-r²SCAN": "under 1e-24", "HISS": "under 1e-24", "r²SCAN": 1.1e-20}, "in_HSE06": {"coupling_eV_per_u½Å": 0.0001, "coupling_taken_at": "v_O(+1)", "Sommerfeld_factor_at_300_K": 1.0, "coefficient_at_300_K_cm³_per_s": 5.5e-17, "cross_section_cm²": {"150 K": 1.5e-24, "450 K": 5.2e-23}, "its_activation_energy_near_300_K_eV": 0.1}}, "agreement_between_methods": {"the_level_lies": {"in the gap's lower half": "HSE06, DD-r²SCAN, HISS and r²SCAN"}, "the_lower_barrier_on_the_curves_is": {"the hole's": "HSE06, DD-r²SCAN, HISS and r²SCAN"}, "the_electron's_capture_is": {"inverted": "HSE06, DD-r²SCAN, HISS and r²SCAN"}, "the_hole's_capture_is": {"inverted": "HSE06, DD-r²SCAN, HISS and r²SCAN"}, "range_of_λ_among_the_hybrids_as_percent_of_its_mean": 6}, "atoms_in_HSE06": {"orbital_that_takes_the_carrier": "By Löwdin's projections at x = 0.5 and one k-point, which can make like atoms differ, it has 44% on Si1 (mostly p), 14% on Hf1 (mostly d), 11% on Hf2 (mostly d) and 7% on O1 (mostly p), and 1% on the half of the atoms that is furthest from the defect.", "bonds_and_near_distances_that_change_most_Å_from_+1_to_0": ["Si1–Hf1 3.737 → 3.362", "Si1–Hf2 3.121 → 2.899", "Hf1–Hf2 3.853 → 3.667", "Hf1–O5 2.023 → 2.102", "Hf3–O1 2.228 → 2.156", "Hf2–O7 2.185 → 2.253", "Hf2–O6 2.186 → 2.254", "Si1–O3 1.609 → 1.677", "Si1–O4 1.609 → 1.677"], "shortest_distances_between_a_vacancy's_neighbours_Å": ["Si–Hf 3.12 → 2.90 (2.99 in the perfect crystal)", "Si–Hf 3.74 → 3.36 (3.61 in the perfect crystal)", "Hf–Hf 3.85 → 3.67 (3.61 in the perfect crystal)"], "columns": "atom | place at x = 0, in Å from the defect's middle | move to x = 1, in Å | moments at x = 0 and 1, in μB | Bader charges likewise", "nearest_atoms": ["Si1 | 0.00 -1.21 -1.10 | 0.00 0.21 0.14 | 0.45 0.00 | 2.56 1.96", "Hf1 | 0.00 2.21 0.40 | 0.00 -0.13 -0.01 | 0.11 0.00 | 2.79 2.76", "O2 | 0.00 0.84 2.20 | 0.00 0.00 0.04 | 0.01 0.00 | -1.55 -1.55", "Hf2 | 0.00 -1.29 2.02 | 0.00 0.04 -0.09 | 0.08 0.00 | 2.82 2.77", "O3 | 1.22 -1.21 -2.15 | -0.02 0.04 0.03 | 0.06 0.00 | -1.54 -1.52", "O4 | -1.22 -1.21 -2.15 | 0.02 0.04 0.03 | 0.06 0.00 | -1.54 -1.52", "O5 | 0.00 4.19 0.00 | 0.00 -0.05 0.00 | 0.00 0.00 | -1.51 -1.53", "O6 | 1.21 -1.23 3.84 | 0.01 0.01 -0.01 | 0.00 0.00 | -1.53 -1.54", "O7 | -1.21 -1.23 3.84 | 0.00 0.01 -0.01 | 0.00 0.00 | -1.53 -1.54", "Hf3 | 0.00 -4.53 0.41 | 0.00 0.06 -0.01 | 0.01 0.00 | 2.85 2.85"]}, "curves_in_HSE06": {"columns": "x | Q in u½Å | the cell's energy in eV above its own minimum, of v_O(+1) | of v_O(0). Brackets mark a point that the curve leaves out, as one charge's electrons are changing their state there or before it, and a dash one that wasn't obtained.", "points": ["-1.60 | -5.25 | 2.585 | 6.540", "-1.16 | -3.79 | 1.389 | 4.786", "-0.75 | -2.44 | 0.591 | 3.291", "0.00 | 0.00 | 0.000 | 1.164", "0.25 | 0.82 | 0.070 | 0.670", "0.50 | 1.64 | 0.283 | 0.304", "0.75 | 2.45 | 0.642 | 0.077", "1.00 | 3.27 | 1.148 | 0.000", "1.34 | 4.38 | 2.065 | 0.147", "1.68 | 5.50 | 3.250 | 0.607", "2.03 | 6.64 | (4.540) | 1.406", "2.39 | 7.82 | – | 2.606"]}, "host_crystal": {"primitive_cell_Å": ["3.2906 3.2906 2.9854", "-3.2906 -3.2906 2.9854", "3.2906 -3.2906 -2.9854"], "supercell_matrix": [[3, 1, 1], [-1, 0, 2], [-2, -3, -2]], "nearest_image_Å": 13.7, "means_over_directions_in_r²SCAN": {"optical_permittivity": 3.72, "static_permittivity": 11.6, "mean_longitudinal_optical_phonon_meV": 95}, "masses_of_one_band_and_valley_in_HSE06": {"electron": {"density_of_states": 6.1, "harmonic_mean": 2.6}, "hole": {"density_of_states": 3.6, "harmonic_mean": 2.3}}}, "notes_on_the_results": {"notes_with_values_in_HSE06_unless_they_name_another_method": ["v_O(+1) is never the lowest charge (a negative U), by at least 0.30 eV: +2 and 0 are equal at 3.35 eV from the valence band's edge."]}, "run_times": ["HSE06 relaxation and search for lower electronic states in our DFT code, 3 runs (179 atoms): 27 to 30 s each on one H200.", "HSE06 in our DFT code: both charges' relaxations, the points of both curves, and the searches for lower electronic states (179 atoms): 256 s on one H100.", "HSE06 relaxation of the perfect supercell, and band edges in the primitive cell, in our DFT code (180 atoms): 23 s on one H200.", "HSE06 electron–phonon couplings with the band edges in our DFT code (179 atoms): 258 s on one H100.", "DD-r²SCAN in our DFT code: both charges' relaxations, the points of both curves, and the searches for lower electronic states (179 atoms): 327 s on one H100.", "DD-r²SCAN relaxation of the perfect supercell, and band edges in the primitive cell, in our DFT code (180 atoms): 21 s on one H200.", "HISS in our DFT code: both charges' relaxations, the points of both curves, and the searches for lower electronic states (179 atoms): 301 s on one H100.", "HISS relaxation of the perfect supercell, and band edges in the primitive cell, in our DFT code (180 atoms): 57 s on one H200.", "r²SCAN in our DFT code: both charges' relaxations, the points of both curves, and the searches for lower electronic states (179 atoms): 840 s on 32 vCPUs (AMD EPYC).", "r²SCAN relaxation of the perfect supercell, and band edges in the primitive cell, in our DFT code (180 atoms): 29 s on 32 vCPUs (AMD EPYC)."]}